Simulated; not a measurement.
{"formula": "CuRh2O6", "space_group": "P4_2/mnm", "property": "magnetic ground state among collinear orders", "method": {"name": "r²SCAN+U (U = 3 eV on Cu)", "program": "dft", "known_error": "It can choose the wrong order, or give one to a crystal that really has none, and on three antiferromagnets of divalent Cu in our tests, r²SCAN with a U made the strongest coupling 1.3 to 1.9 times the measured one. Its competing phases and elements may have used any of our builds. Put on one zero, their energies agreed within 0.13 meV per atom in nine of ten, but about one magnetic run in fifty ended in another state."}, "notes": ["The moments are spins alone, and a site's is that within a sphere whose radius is about 0.4 of its atom's shortest bond. That holds only a third to three quarters of a 4d or 5d ion's spin.", "A label such as O1 counts that element's sites, in the structure's order.", "Where Cu is beyond divalent, the gap and the moments can be false: r²SCAN with a U gave both to LaCuO₃, whose films are paramagnetic metals (Wang et al., arXiv:2504.07369, 2025)."], "caution": "Some of these results are doubtful; see the notes after them.", "structure": {"cell": {"a": 4.475, "c": 9.153}, "sites": [["Cu", "2a", 0, 0, 0], ["Rh", "4e", 0, 0, 0.333], ["O", "4f", 0.3078, 0.3078, 0], ["O", "8j", 0.3031, 0.3031, 0.3326]], "relaxed_in": "r²SCAN+U (U = 3 eV on Cu)", "starting_structure": "a calculated one from the Open Quantum Materials Database"}, "values": {"magnetic_order": "antiferromagnetic", "kind_of_order_is_decided_in_this_method": true, "net_moment_μB_per_formula_unit": 0.0, "site_moments_μB": {"Cu": [0.89, -0.89], "Rh": [0.49, -0.49], "O1": [0.25, -0.25, 0.07, -0.07], "O2": [0.3, -0.3, 0.04, -0.04]}, "list_of_orders": [{"order": "the ground state's order (spins opposed in none of the Cu–Rh pairs at 3.04 Å, none of the Rh–Rh pairs at 3.06 Å, half at 3.51 Å and half of the Cu–Cu pairs at 4.48 Å)", "energy_meV_per_magnetic_atom": -14.9}, {"order": "spins opposed in none of the Cu–Rh pairs at 3.04 Å, all of the Rh–Rh pairs at 3.06 Å, half at 3.51 Å and half of the Cu–Cu pairs at 4.48 Å (0.4 μB on Rh)", "energy_meV_per_magnetic_atom": -12.7}, {"order": "spins opposed in all of the Cu–Rh pairs at 3.04 Å, none of the Rh–Rh pairs at 3.06 Å, all at 3.51 Å and none of the Cu–Cu pairs at 4.48 Å", "energy_meV_per_magnetic_atom": -1.0}, {"order": "parallel spins (0.3 μB on Rh)", "energy_meV_per_magnetic_atom": 0}]}, "ground_state": {"method": "r²SCAN+U", "program": "dft", "energy_above_hull_meV_per_atom": 81}, "notes_on_the_results": {"notes": ["By their coarse meshes of k-points, the list's energies can be several meV off.", "Spins are parallel out to 3.06 Å, and opposed in half of the Rh–Rh pairs at 3.51 Å and in half of the Cu–Rh pairs at 3.51 Å. The spins form (100) layers 2.2 Å apart, two up and two down.", "This is the lowest state found from 23 collinear starts. The list's distances and energies, per Cu or Rh atom, are from rougher runs with fewer k-points, on the structure relaxed from parallel spins. With the two compared states relaxed and with the full k-points, this state lies 16.8 meV per Cu or Rh atom below parallel spins. The list leaves out further states, from +0.2 up.", "In its magnetic order, a distortion strains the crystal by up to 1.0% and shifts atoms by up to 0.07 Å, which is averaged out in the structure that is given.", "The electrons with a U may settle in several states, and this is the lowest that a search found in this cell.", "The crystal has moments on Rh, which has no U, and in our tests on such compounds so narrow a gap in r²SCAN+U was typically a seventh of HSE06's.", "The ground state leaves out spin–orbit coupling, which is strong on Rh, and can change or remove the moments, and with them the order and any gap."]}}